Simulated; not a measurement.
{"formula": "Mn2Pd3Pt7", "space_group": "Fmmm", "property": "altermagnetism and spin splitting", "method": {"name": "r²SCAN", "program": "dft", "known_error": "Its classing of a given order agreed with a second analysis for all 137 antiferromagnets in our tests, so it is as sure as the calculated order and structure."}, "notes": ["The values leave out spin–orbit coupling.", "The remaining notes are on the crystal's structure and ground state.", "r²SCAN can give a metal moments that are too large, or that the real one lacks, and can choose the wrong order."], "values": {"is_altermagnet": false, "largest_spin_moment_within_a_sphere_μB": 4.11}, "structure": {"cell": {"a": 5.519, "b": 7.861, "c": 16.621}, "sites": [["Mn", "8i", 0, 0, 0.1677], ["Pd", "4a", 0, 0, 0], ["Pd", "8i", 0, 0, 0.3334], ["Pt", "4b", 0, 0, 0.5], ["Pt", "8f", 0.25, 0.25, 0.25], ["Pt", "16j", 0.25, 0.25, 0.0845]], "relaxed_in": "r²SCAN", "starting_structure": "a calculated one from the Alexandria database"}, "ground_state": {"method": "r²SCAN", "program": "dft", "energy_above_hull_meV_per_atom": 36, "magnetic_order": "antiferromagnetic"}, "notes_on_the_results": {"notes": ["In the calculated order, spins are parallel out to 3.89 Å, and opposed in all of the Mn–Mn pairs at 4.80 Å and in none at 5.52 Å. The real crystal's pattern can be another.", "It isn't an altermagnet, since a translation takes one spin's atoms to the other's, which makes the two spins' bands the same at every k-point. None of the orders that were searched is one."]}}